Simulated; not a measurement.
{"formula": "Rb2PaMoO6", "space_group": "I4/mmm", "property": "electric field gradients and quadrupole couplings", "method": {"name": "r²SCAN", "program": "dft", "known_error": "In our tests on 74 crystals, none a known magnet or with a U, 83 quadrupole couplings lay typically 10% from the measured ones, but small ones can be far off, and in four salts with nearly degenerate d orbitals Fe's Mössbauer splittings were mostly 1.6 to 3 times too large."}, "notes": ["The gradients are for atoms at rest. Vzz is the tensor's principal value of largest size. A coupling is the size of eQVzz/h, for the isotope's tabulated quadrupole moment Q (Stone, IAEA, INDC(NDS)-0833, 2021). A site's number counts its element's sites in the structure's order.", "Spin–orbit coupling is left out, which can move the gradients at and beside Pa. In our tests it moved some heavy elements' by next to nothing, and Bi's in Bi₂Se₃ by over half.", "The gradients are those of the magnetic state, whose order, uneven filling of the orbitals or slight distortion can give a site a gradient or an asymmetry that the structure's symmetry forbids. Where it makes a site's atoms differ, the largest is given. An NQR line leaves out the hyperfine field of that order, which would split it.", "The remaining notes are on the crystal's structure and ground state.", "Few compounds of Pa have been made, so a missing competing phase is likelier than usual.", "r²SCAN can choose the wrong magnetic order, or give one to a crystal that really has none."], "caution": "The crystal's structure or ground state is in some doubt; see the notes after the results.", "structure": {"cell": {"a": 5.917, "c": 8.457}, "sites": [["Rb", "4d", 0, 0.5, 0.25], ["Pa", "2a", 0, 0, 0], ["Mo", "2b", 0, 0, 0.5], ["O", "4e", 0, 0, 0.2778], ["O", "8h", 0.2549, 0.2549, 0]], "relaxed_in": "r²SCAN", "starting_structure": "a calculated one from the Alexandria database"}, "values": {"sites": {"Rb": {"Vzz_1e21_V_per_m2": -1.8, "asymmetry": 0.0, "Vzz_axis": "along c", "isotope": "87Rb", "quadrupole_coupling_size_MHz": 5.81, "highest_NQR_line_MHz": 2.9}, "Pa": {"Vzz_1e21_V_per_m2": null}, "Mo": {"Vzz_1e21_V_per_m2": -4.83, "asymmetry": 0.0, "isotope": "95Mo", "quadrupole_coupling_size_MHz": 2.57, "highest_NQR_line_MHz": 0.771}, "O1": {"Vzz_1e21_V_per_m2": -0.21, "asymmetry": 0.01, "isotope": "17O", "quadrupole_coupling_size_MHz": 0.133, "highest_NQR_line_MHz": 0.04}, "O2": {"Vzz_1e21_V_per_m2": 3.5, "asymmetry": 0.64, "isotope": "17O", "quadrupole_coupling_size_MHz": 2.16, "highest_NQR_line_MHz": 0.607}}}, "ground_state": {"method": "r²SCAN", "program": "dft", "energy_above_hull_meV_per_atom": 93, "magnetic_order": "antiferromagnetic"}, "notes_on_the_results": {"notes": ["In 10²¹ V/m², Vzz comes out as +32.8 (asymmetry 0.00) at Pa. That isn't given as a value, since the f shell may be partly filled, and this calculation can't be relied on for which of its orbitals are filled.", "The remaining notes are on the crystal's structure and ground state.", "Without a U, the gap in r²SCAN of a compound with moments on an open d shell can be several times too narrow."]}, "run_times": {"this_property": ["r²SCAN single point with electric field gradients (20 atoms, 150 k-points, spin-polarised): 46 s on 16 vCPUs (Intel Xeon)."]}}